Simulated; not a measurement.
{"material": "WIr on Si(111)", "family": "metallic compounds on silicon and germanium", "design": {"semiconductor": "Si", "face": "(111)", "contact": "WIr"}, "name": "WIr on Si(111)", "semiconductor": "Si", "semiconductor_face": "(111)", "contact": "WIr", "contact_structure": "relaxed from COD 1523681", "contact_space_group": "Pmma", "spin": "none, so any magnetic order is left out", "terminating_element": null, "segregated_element": null, "method": "Periodic cells of alternating semiconductor and contact, each with two interfaces and its own orientation of the contact, which takes the strain. The learned potential PET-MAD chose each cell's endings and arrangement. Our DFT code then relaxed all but the semiconductor's middle in r²SCAN (PAW, 480 eV). A barrier joins r²SCAN's Fermi level to the bulk's HSE06 band edges through the electrostatic potential in that middle, with spin–orbit coupling in the valence edge. It and the interface energy are means of the cell's two interfaces. The interface energy is against the bulk semiconductor and the strained contact, whose strain energy is the learned potential's, at the chemical potentials given, which are in the middle of any range that is left free, and against the pure element for any added atoms. That with no reservoir has each cell at the potentials that favour it least, of those that the two crystals allow. A relaxation has settled once its forces are under 0.12 eV/Å and the next step promises under 0.03 eV, or once they are under 0.35 eV/Å and two steps have gained under 0.03 eV.", "check_against_measurements": {"summary": "This method failed its comparison with measurements on such contacts. Against published barriers of 12 compound contacts on Si and Ge, half of them sputtered nitrides and most with one reading, it was 0.30 eV off (root mean square). The difference between two contacts was 0.36 eV off, which is worse than the 0.26 eV of predicting none, and had the right sign in only 7 of 18 pairs that differ by 0.2 eV or more. Three of the nitrides, including the worst miss, had an amorphous layer at the interface, which the calculation lacks, but it fails without them too. SiGe and interface energies are unchecked. So these values are this method's, and aren't known to be a real contact's.", "properties": {}}, "notes": ["every interface is clean and at 0 K; the search lets the outer 3 to 4 Å of each crystal mix, which for a reactive metal can take up most or all of the contact, as that may be only 11 Å thick", "the search is short and can miss the lowest arrangement, and the barriers have no image lowering or band bending", "the k-mesh is shifted to leave out the zone's centre, so states at a band's very edge aren't sampled; a negative barrier means that the Fermi level lies in the band, and its size is rough", "VASP supplied the band edges' small steps from the k-mesh to the true extrema, and the spin–orbit shift"], "caution": "Some of these results are doubtful; see the notes after them.", "electron_barrier_eV": 0.63, "hole_barrier_eV": 0.49, "hse06_band_gap_eV": 1.12, "interface_energy_J_per_m2": 0.02, "interface_energy_with_no_reservoir_J_per_m2": 0.35, "values_are": "means over the cells", "cells_without_a_result": 0, "barrier_standard_error_eV": 0.1, "barrier_standard_error_is": "from these cells' scatter", "chemical_potentials_against_the_elements_eV": {"Si": 0.0, "W": -0.3, "Ir": -0.3}, "cells": [{"contact_face": "(101)", "contact_strains_percent": [4.2, 1.4], "area_angstrom2": 76.9, "formula": "Ir40Si98W32", "electron_barrier_eV": 0.63, "hole_barrier_eV": 0.49, "interface_energy_J_per_m2": 0.13, "k_mesh": [4, 2, 1], "largest_force_eV_per_angstrom": 0.119, "relaxation_settled": true, "thickest_mixed_layer_angstrom": 0.0, "contact_atoms": 72, "contact_atoms_over_3.6_angstrom_from_the_semiconductors": 40, "structure_from_the_learned_potential": {"lattice_angstrom": [[0.0, 6.662, 0.0], [-11.539, 0.0, 0.0], [-0.032, 0.02, 39.591]], "species": ["Ir", "Ir", "Ir", "Ir", "W", "W", "W", "W", "W", "W", "W", "W", "Ir", "Ir", "Ir", "Ir", "Ir", "Ir", "Ir", "Ir", "Si", "Si", "Si", "Si", "Si", "Si", "Si", "Si", "Si", "Si", "Si", "Si", "Si", "Si", "Si", "Si", "Si", "Si", "Si", "Si", "Si", "Si", "Si", "Si", "Si", "Si", "Si", "Si", "Si", "Si", "Si", "Si", "Si", "Si", "Si", "Si", "Si", "Si", "Si", "Si", "Si", "Si", "Si", "Si", "Si", "Si", "Si", "Si", "Si", "Si", "Si", "Si", "Si", "Si", "Si", "Si", "Si", "Si", "Si", "Si", "Si", "Si", "Si", "Si", "Si", "Si", "Si", "Si", "Si", "Si", "Si", "Si", "Si", "Si", "Si", "Si", "Si", "Si", "Si", "Si", "Si", "Si", "Si", "Si", "Si", "Si", "Si", "Si", "Si", "Si", "Si", "Si", "Si", "Si", "Si", "Si", "Si", "Si", "Ir", "Ir", "Ir", "Ir", "Ir", "Ir", "Ir", "Ir", "W", "W", "W", "W", "W", "W", "W", "W", "Ir", "Ir", "Ir", "Ir", "Ir", "Ir", "Ir", "Ir", "W", "W", "W", "W", "W", "W", "W", "W", "Ir", "Ir", "Ir", "Ir", "Ir", "Ir", "Ir", "Ir", "W", "W", "W", "W", "W", "W", "W", "W", "Ir", "Ir", "Ir", "Ir"], "cartesian_positions_angstrom": [[-5.744, 1.667, -14.757], [-2.851, 1.712, -14.754], [-8.639, 1.713, -14.752], [-11.514, 1.708, -14.734], [-10.072, 3.758, -13.676], [-1.414, 3.759, -13.676], [-7.113, 3.73, -13.608], [-4.371, 3.731, -13.608], [-4.199, 6.495, -13.352], [-7.29, 6.496, -13.352], [-1.414, 6.52, -13.159], [-10.076, 6.52, -13.154], [-2.925, 1.991, -11.983], [-8.567, 1.992, -11.98], [-5.745, 1.604, -11.94], [-11.516, 1.965, -11.946], [-11.516, 4.714, -11.607], [-8.6, 4.822, -11.591], [-2.891, 4.825, -11.588], [-5.747, 5.374, -11.482], [-4.544, 3.319, -10.687], [-6.948, 3.319, -10.68], [-7.622, 0.198, -10.673], [-3.875, 0.202, -10.671], [-11.539, 0.101, -10.62], [-10.003, 3.171, -10.472], [-1.491, 3.171, -10.473], [-5.766, 3.296, -8.386], [-7.684, 0.036, -8.294], [-3.845, 0.038, -8.292], [-11.536, 0.014, -8.242], [-1.875, 3.308, -8.174], [-9.647, 3.312, -8.17], [-3.847, 4.461, -7.514], [-7.679, 4.461, -7.506], [-5.766, 1.116, -7.471], [-9.607, 1.095, -7.443], [-1.922, 1.094, -7.44], [-11.534, 4.47, -7.423], [-5.77, 1.11, -5.104], [-7.693, 4.442, -5.104], [-1.923, 1.11, -5.104], [-3.846, 4.442, -5.104], [-9.616, 1.11, -5.104], [0.0, 4.442, -5.104], [-3.846, 2.221, -4.318], [-5.77, 5.552, -4.318], [0.0, 2.221, -4.318], [-1.923, 5.552, -4.318], [-7.693, 2.221, -4.318], [-9.616, 5.552, -4.318], [-3.846, 2.221, -1.963], [-5.77, 5.552, -1.963], [0.0, 2.221, -1.963], [-1.923, 5.552, -1.963], [-7.693, 2.221, -1.963], [-9.616, 5.552, -1.963], [-1.923, 3.331, -1.178], [-3.846, 6.662, -1.178], [-9.616, 3.331, -1.178], [0.0, 6.662, -1.178], [-5.77, 3.331, -1.178], [-7.693, 6.662, -1.178], [-1.923, 3.331, 1.178], [-3.846, 6.662, 1.178], [-9.616, 3.331, 1.178], [0.0, 6.662, 1.178], [-5.77, 3.331, 1.178], [-7.693, 6.662, 1.178], [0.0, 4.442, 1.963], [-1.923, 1.11, 1.963], [-7.693, 4.442, 1.963], [-9.616, 1.11, 1.963], [-3.846, 4.442, 1.963], [-5.77, 1.11, 1.963], [0.0, 4.442, 4.318], [-1.923, 1.11, 4.318], [-7.693, 4.442, 4.318], [-9.616, 1.11, 4.318], [-3.846, 4.442, 4.318], [-5.77, 1.11, 4.318], [-9.616, 5.552, 5.104], [0.0, 2.221, 5.104], [-5.77, 5.552, 5.104], [-7.693, 2.221, 5.104], [-1.923, 5.552, 5.104], [-3.846, 2.221, 5.104], [-5.776, 5.558, 7.451], [-3.836, 2.23, 7.451], [-7.716, 2.229, 7.452], [-9.628, 5.534, 7.466], [-1.923, 5.539, 7.466], [-11.547, 2.214, 7.475], [-5.777, 3.322, 8.198], [-7.708, 0.01, 8.218], [-3.847, 0.011, 8.218], [-11.544, 6.651, 8.264], [-1.917, 3.326, 8.3], [-9.636, 3.322, 8.302], [-5.781, 3.305, 10.53], [-7.707, 0.017, 10.562], [-3.856, 0.019, 10.563], [-0.013, 6.657, 10.628], [-1.93, 3.311, 10.686], [-9.635, 3.31, 10.69], [-7.657, 4.467, 11.307], [-3.907, 4.469, 11.307], [-5.784, 1.104, 11.369], [-9.626, 1.065, 11.442], [-1.938, 1.069, 11.444], [-0.015, 4.481, 11.55], [-7.293, 4.605, 13.611], [-4.262, 4.609, 13.611], [-5.789, 1.022, 13.752], [-9.673, 0.911, 13.821], [-1.89, 0.917, 13.825], [-10.344, 4.461, 13.836], [-1.209, 4.463, 13.837], [-11.548, 2.411, 14.635], [-8.694, 2.952, 14.732], [-2.863, 2.956, 14.736], [-5.779, 3.066, 14.75], [-5.78, 5.819, 15.08], [-11.547, 6.185, 15.079], [-8.726, 5.786, 15.126], [-2.833, 5.788, 15.126], [-4.334, 1.258, 16.297], [-7.215, 1.257, 16.299], [-10.0, 1.282, 16.499], [-1.549, 1.282, 16.5], [-1.378, 4.051, 16.751], [-10.177, 4.05, 16.751], [-4.339, 4.025, 16.818], [-7.22, 4.024, 16.818], [-5.778, 6.074, 17.876], [-8.652, 6.07, 17.899], [-2.902, 6.069, 17.899], [-11.546, 6.113, 17.902], [-8.626, 2.248, 18.422], [-5.778, 2.21, 18.361], [-2.931, 2.249, 18.423], [-11.547, 2.256, 18.405], [-7.2, 4.318, 19.53], [-4.348, 4.318, 19.531], [-1.457, 4.32, 19.495], [-10.09, 4.32, 19.496], [-7.212, 0.427, 20.005], [-4.346, 0.427, 20.004], [-1.452, 0.428, 20.013], [-10.105, 0.428, 20.014], [-8.659, 2.49, 21.159], [-5.778, 2.495, 21.155], [-2.896, 2.49, 21.158], [-11.546, 2.489, 21.138], [-8.664, 5.312, 21.579], [-5.777, 5.314, 21.6], [-2.89, 5.312, 21.578], [-11.547, 5.307, 21.581], [-7.216, 0.714, 22.722], [-4.33, 0.714, 22.721], [-1.437, 0.716, 22.729], [-10.109, 0.716, 22.73], [-7.231, 3.485, 23.241], [-4.327, 3.484, 23.24], [-1.435, 3.487, 23.203], [-10.123, 3.488, 23.204], [-8.7, 5.556, 24.315], [-5.778, 5.545, 24.335], [-2.856, 5.555, 24.314], [-11.547, 5.59, 24.374]]}, "structure_relaxed_in_r2scan": {"lattice_angstrom": [[0.0, 6.662, 0.0], [-11.539, 0.0, 0.0], [-0.027, 0.004, 39.557]], "species": ["Ir", "Ir", "Ir", "Ir", "W", "W", "W", "W", "W", "W", "W", "W", "Ir", "Ir", "Ir", "Ir", "Ir", "Ir", "Ir", "Ir", "Si", "Si", "Si", "Si", "Si", "Si", "Si", "Si", "Si", "Si", "Si", "Si", "Si", "Si", "Si", "Si", "Si", "Si", "Si", "Si", "Si", "Si", "Si", "Si", "Si", "Si", "Si", "Si", "Si", "Si", "Si", "Si", "Si", "Si", "Si", "Si", "Si", "Si", "Si", "Si", "Si", "Si", "Si", "Si", "Si", "Si", "Si", "Si", "Si", "Si", "Si", "Si", "Si", "Si", "Si", "Si", "Si", "Si", "Si", "Si", "Si", "Si", "Si", "Si", "Si", "Si", "Si", "Si", "Si", "Si", "Si", "Si", "Si", "Si", "Si", "Si", "Si", "Si", "Si", "Si", "Si", "Si", "Si", "Si", "Si", "Si", "Si", "Si", "Si", "Si", "Si", "Si", "Si", "Si", "Si", "Si", "Si", "Si", "Ir", "Ir", "Ir", "Ir", "Ir", "Ir", "Ir", "Ir", "W", "W", "W", "W", "W", "W", "W", "W", "Ir", "Ir", "Ir", "Ir", "Ir", "Ir", "Ir", "Ir", "W", "W", "W", "W", "W", "W", "W", "W", "Ir", "Ir", "Ir", "Ir", "Ir", "Ir", "Ir", "Ir", "W", "W", "W", "W", "W", "W", "W", "W", "Ir", "Ir", "Ir", "Ir"], "cartesian_positions_angstrom": [[-5.744, 1.661, -14.774], [-2.846, 1.68, -14.746], [-8.644, 1.679, -14.744], [-11.514, 1.681, -14.732], [-10.082, 3.715, -13.647], [-1.407, 3.718, -13.646], [-7.12, 3.724, -13.574], [-4.37, 3.725, -13.577], [-4.238, 6.496, -13.318], [-7.253, 6.496, -13.314], [-1.406, 6.53, -13.069], [-10.085, 6.53, -13.064], [-2.911, 1.993, -11.997], [-8.576, 1.992, -11.991], [-5.744, 1.694, -12.015], [-11.516, 1.97, -11.924], [-11.513, 4.706, -11.587], [-8.61, 4.805, -11.562], [-2.879, 4.815, -11.562], [-5.748, 5.485, -11.392], [-4.562, 3.353, -10.751], [-6.929, 3.344, -10.72], [-7.733, 0.199, -10.663], [-3.771, 0.21, -10.665], [-11.529, 0.086, -10.579], [-10.0, 3.172, -10.447], [-1.495, 3.174, -10.448], [-5.783, 3.324, -8.412], [-7.69, 0.035, -8.296], [-3.847, 0.038, -8.3], [-11.539, 0.019, -8.226], [-1.885, 3.302, -8.171], [-9.651, 3.303, -8.165], [-3.855, 4.454, -7.524], [-7.689, 4.457, -7.51], [-5.77, 1.137, -7.482], [-9.609, 1.096, -7.432], [-1.928, 1.096, -7.431], [-11.539, 4.458, -7.423], [-5.77, 1.11, -5.104], [-7.693, 4.442, -5.104], [-1.923, 1.11, -5.104], [-3.846, 4.442, -5.104], [-9.616, 1.11, -5.104], [0.0, 4.442, -5.104], [-3.846, 2.221, -4.318], [-5.77, 5.552, -4.318], [0.0, 2.221, -4.318], [-1.923, 5.552, -4.318], [-7.693, 2.221, -4.318], [-9.616, 5.552, -4.318], [-3.846, 2.221, -1.963], [-5.77, 5.552, -1.963], [0.0, 2.221, -1.963], [-1.923, 5.552, -1.963], [-7.693, 2.221, -1.963], [-9.616, 5.552, -1.963], [-1.923, 3.331, -1.178], [-3.846, 6.662, -1.178], [-9.616, 3.331, -1.178], [0.0, 6.662, -1.178], [-5.77, 3.331, -1.178], [-7.693, 6.662, -1.178], [-1.923, 3.331, 1.178], [-3.846, 6.662, 1.178], [-9.616, 3.331, 1.178], [0.0, 6.662, 1.178], [-5.77, 3.331, 1.178], [-7.693, 6.662, 1.178], [0.0, 4.442, 1.963], [-1.923, 1.11, 1.963], [-7.693, 4.442, 1.963], [-9.616, 1.11, 1.963], [-3.846, 4.442, 1.963], [-5.77, 1.11, 1.963], [0.0, 4.442, 4.318], [-1.923, 1.11, 4.318], [-7.693, 4.442, 4.318], [-9.616, 1.11, 4.318], [-3.846, 4.442, 4.318], [-5.77, 1.11, 4.318], [-9.616, 5.552, 5.104], [0.0, 2.221, 5.104], [-5.77, 5.552, 5.104], [-7.693, 2.221, 5.104], [-1.923, 5.552, 5.104], [-3.846, 2.221, 5.104], [-5.772, 5.557, 7.458], [-3.828, 2.232, 7.448], [-7.71, 2.231, 7.449], [-9.628, 5.539, 7.47], [-1.913, 5.546, 7.47], [-11.543, 2.213, 7.481], [-5.769, 3.315, 8.198], [-7.705, 0.013, 8.206], [-3.839, 0.014, 8.205], [-11.538, 6.65, 8.279], [-1.915, 3.328, 8.295], [-9.628, 3.32, 8.295], [-5.77, 3.311, 10.529], [-7.696, 0.016, 10.545], [-3.844, 0.017, 10.544], [-0.001, 6.634, 10.65], [-1.922, 3.312, 10.694], [-9.619, 3.311, 10.694], [-7.647, 4.474, 11.303], [-3.894, 4.476, 11.303], [-5.77, 1.092, 11.354], [-9.608, 1.063, 11.45], [-1.933, 1.063, 11.45], [-0.001, 4.445, 11.573], [-7.286, 4.597, 13.586], [-4.257, 4.597, 13.586], [-5.77, 1.021, 13.713], [-9.556, 0.9, 13.813], [-1.986, 0.9, 13.813], [-10.357, 4.419, 13.887], [-1.185, 4.419, 13.887], [-11.541, 2.283, 14.539], [-8.672, 2.959, 14.706], [-2.87, 2.959, 14.705], [-5.771, 3.062, 14.727], [-5.771, 5.801, 15.065], [-11.541, 6.078, 15.159], [-8.706, 5.774, 15.138], [-2.836, 5.774, 15.138], [-4.343, 1.239, 16.209], [-7.2, 1.238, 16.209], [-10.032, 1.273, 16.461], [-1.511, 1.273, 16.461], [-1.377, 4.043, 16.72], [-10.165, 4.043, 16.721], [-4.342, 4.051, 16.79], [-7.2, 4.051, 16.79], [-5.771, 6.086, 17.875], [-8.641, 6.088, 17.889], [-2.901, 6.088, 17.889], [-11.541, 6.107, 17.918], [-8.6, 2.228, 18.381], [-5.771, 2.186, 18.316], [-2.943, 2.228, 18.38], [-11.541, 2.229, 18.373], [-7.181, 4.303, 19.486], [-4.363, 4.302, 19.485], [-1.446, 4.317, 19.473], [-10.097, 4.317, 19.474], [-7.216, 0.417, 20.012], [-4.326, 0.418, 20.012], [-1.456, 0.415, 20.013], [-10.086, 0.415, 20.013], [-8.66, 2.494, 21.13], [-5.772, 2.502, 21.117], [-2.883, 2.494, 21.13], [-11.541, 2.48, 21.114], [-8.652, 5.278, 21.572], [-5.772, 5.292, 21.587], [-2.891, 5.278, 21.571], [-11.541, 5.27, 21.584], [-7.227, 0.695, 22.688], [-4.318, 0.694, 22.688], [-1.447, 0.692, 22.689], [-10.096, 0.692, 22.689], [-7.216, 3.455, 23.228], [-4.328, 3.455, 23.228], [-1.41, 3.47, 23.216], [-10.132, 3.469, 23.216], [-8.711, 5.543, 24.322], [-5.773, 5.543, 24.328], [-2.831, 5.545, 24.32], [-11.541, 5.585, 24.385]]}}, {"contact_face": "(101)", "contact_strains_percent": [4.2, 1.4], "area_angstrom2": 76.9, "formula": "Ir41Si100W32", "electron_barrier_eV": 0.47, "hole_barrier_eV": 0.65, "interface_energy_J_per_m2": 0.13, "rough_electron_barriers_at_the_semiconductors_upper_and_lower_faces_from_the_field_in_its_middle_eV": [0.59, 0.35], "depth_of_the_deepest_atom_whose_bonding_differs_from_the_bulks_angstrom": 3.5, "k_mesh": [4, 2, 1], "largest_force_eV_per_angstrom": 0.114, "relaxation_settled": true, "thickest_mixed_layer_angstrom": 1.6, "contact_atoms": 73, "contact_atoms_over_3.6_angstrom_from_the_semiconductors": 40, "structure_from_the_learned_potential": {"lattice_angstrom": [[0.0, 6.662, 0.0], [-11.539, 0.0, 0.0], [2.448, -0.499, 39.971]], "species": ["Ir", "Ir", "Ir", "Ir", "W", "W", "W", "W", "W", "W", "W", "W", "Ir", "Ir", "Ir", "Ir", "Ir", "Ir", "Ir", "Ir", "Si", "Si", "Si", "Si", "Si", "Si", "Si", "Si", "Si", "Ir", "Si", "Si", "Si", "Si", "Si", "Si", "Si", "Si", "Si", "Si", "Si", "Si", "Si", "Si", "Si", "Si", "Si", "Si", "Si", "Si", "Si", "Si", "Si", "Si", "Si", "Si", "Si", "Si", "Si", "Si", "Si", "Si", "Si", "Si", "Si", "Si", "Si", "Si", "Si", "Si", "Si", "Si", "Si", "Si", "Si", "Si", "Si", "Si", "Si", "Si", "Si", "Si", "Si", "Si", "Si", "Si", "Si", "Si", "Si", "Si", "Si", "Si", "Si", "Si", "Si", "Si", "Si", "Si", "Si", "Si", "Si", "Si", "Si", "Si", "Si", "Si", "Si", "Si", "Si", "Si", "Si", "Si", "Si", "Si", "Si", "Si", "Si", "Si", "Si", "Si", "Si", "Ir", "Ir", "Ir", "Ir", "Ir", "Ir", "Ir", "Ir", "W", "W", "W", "W", "W", "W", "W", "W", "Ir", "Ir", "Ir", "Ir", "Ir", "Ir", "Ir", "Ir", "W", "W", "W", "W", "W", "W", "W", "W", "Ir", "Ir", "Ir", "Ir", "Ir", "Ir", "Ir", "Ir", "W", "W", "W", "W", "W", "W", "W", "W", "Ir", "Ir", "Ir", "Ir"], "cartesian_positions_angstrom": [[-8.221, 0.996, -15.232], [-11.105, 0.998, -15.231], [-5.33, 1.025, -15.119], [-2.46, 1.024, -15.122], [-9.664, 5.556, -14.094], [-6.737, 5.61, -14.07], [-1.051, 5.612, -14.071], [-3.897, 5.66, -14.035], [-9.66, 2.835, -13.591], [-6.754, 2.884, -13.527], [-1.034, 2.882, -13.534], [-3.897, 2.907, -13.45], [-8.185, 0.665, -12.568], [-11.152, 0.667, -12.566], [-5.333, 0.83, -12.31], [-2.458, 0.826, -12.318], [-5.331, 4.723, -11.926], [-2.464, 4.712, -11.945], [-8.218, 4.601, -11.919], [-11.106, 4.594, -11.923], [-7.95, 2.362, -11.001], [-9.674, 6.343, -11.009], [-11.428, 2.371, -10.994], [-6.808, 6.287, -10.807], [-5.642, 2.708, -10.75], [-2.181, 2.708, -10.743], [-1.007, 6.251, -10.802], [-3.884, 6.336, -10.723], [-9.662, 3.832, -10.163], [-9.747, 1.386, -9.469], [-7.499, 0.046, -8.482], [-11.681, 0.041, -8.591], [-5.676, 3.258, -8.38], [-1.976, 3.245, -8.366], [-3.814, -0.047, -8.331], [-9.587, 3.548, -7.899], [-3.825, 4.413, -7.506], [-7.527, 4.534, -7.488], [-0.114, 4.542, -7.494], [-1.926, 1.094, -7.472], [-5.681, 1.113, -7.464], [-9.248, 1.254, -7.295], [-5.77, 1.11, -5.104], [-7.693, 4.442, -5.104], [-1.923, 1.11, -5.104], [-3.846, 4.442, -5.104], [-9.616, 1.11, -5.104], [0.0, 4.442, -5.104], [-3.846, 2.221, -4.318], [-5.77, 5.552, -4.318], [0.0, 2.221, -4.318], [-1.923, 5.552, -4.318], [-7.693, 2.221, -4.318], [-9.616, 5.552, -4.318], [-3.846, 2.221, -1.963], [-5.77, 5.552, -1.963], [0.0, 2.221, -1.963], [-1.923, 5.552, -1.963], [-7.693, 2.221, -1.963], [-9.616, 5.552, -1.963], [-1.923, 3.331, -1.178], [-3.846, 6.662, -1.178], [-9.616, 3.331, -1.178], [0.0, 6.662, -1.178], [-5.77, 3.331, -1.178], [-7.693, 6.662, -1.178], [-1.923, 3.331, 1.178], [-3.846, 6.662, 1.178], [-9.616, 3.331, 1.178], [0.0, 6.662, 1.178], [-5.77, 3.331, 1.178], [-7.693, 6.662, 1.178], [0.0, 4.442, 1.963], [-1.923, 1.11, 1.963], [-7.693, 4.442, 1.963], [-9.616, 1.11, 1.963], [-3.846, 4.442, 1.963], [-5.77, 1.11, 1.963], [0.0, 4.442, 4.318], [-1.923, 1.11, 4.318], [-7.693, 4.442, 4.318], [-9.616, 1.11, 4.318], [-3.846, 4.442, 4.318], [-5.77, 1.11, 4.318], [-9.616, 5.552, 5.104], [0.0, 2.221, 5.104], [-5.77, 5.552, 5.104], [-7.693, 2.221, 5.104], [-1.923, 5.552, 5.104], [-3.846, 2.221, 5.104], [-3.83, 2.212, 7.451], [-7.723, 2.211, 7.451], [-5.775, 5.565, 7.459], [-11.544, 2.209, 7.467], [-1.926, 5.556, 7.47], [-9.627, 5.556, 7.47], [-5.777, 3.315, 8.145], [-1.913, 3.336, 8.257], [-9.638, 3.337, 8.26], [-7.704, 6.663, 8.272], [-3.848, 6.665, 8.273], [-11.547, 6.655, 8.294], [-5.779, 3.299, 10.455], [-1.917, 3.323, 10.621], [-9.642, 3.323, 10.626], [-7.705, 6.659, 10.642], [-3.856, 6.66, 10.645], [-0.012, 0.008, 10.678], [-3.904, 4.396, 11.299], [-7.655, 4.396, 11.299], [-5.782, 1.141, 11.376], [-1.934, 1.128, 11.452], [-9.627, 1.127, 11.451], [-0.014, 4.469, 11.541], [-7.29, 4.272, 13.605], [-4.26, 4.271, 13.604], [-5.786, 1.22, 13.754], [-9.665, 1.308, 13.826], [-1.888, 1.308, 13.829], [-1.204, 4.418, 13.834], [-10.342, 4.421, 13.837], [-11.545, 6.446, 14.668], [-8.696, 5.929, 14.726], [-2.853, 5.924, 14.725], [-5.774, 5.824, 14.723], [-5.775, 3.072, 15.089], [-11.543, 2.665, 15.033], [-2.826, 3.096, 15.12], [-8.722, 3.097, 15.121], [-4.337, 0.959, 16.289], [-7.212, 0.96, 16.293], [-1.552, 0.938, 16.501], [-9.995, 0.937, 16.502], [-10.169, 4.839, 16.75], [-1.377, 4.836, 16.75], [-7.21, 4.865, 16.809], [-4.337, 4.865, 16.808], [-5.771, 2.81, 17.877], [-2.899, 2.817, 17.893], [-8.648, 2.817, 17.893], [-11.545, 2.772, 17.883], [-5.772, 0.009, 18.353], [-8.622, -0.029, 18.419], [-11.545, -0.032, 18.409], [-2.927, -0.028, 18.417], [-7.201, 4.562, 19.532], [-10.097, 4.563, 19.496], [-1.458, 4.564, 19.494], [-4.345, 4.562, 19.531], [-7.208, 1.8, 19.989], [-10.105, 1.799, 20.003], [-1.446, 1.8, 20.009], [-4.333, 1.8, 19.998], [-5.768, 6.39, 21.132], [-8.665, 6.392, 21.146], [-11.55, 6.394, 21.146], [-2.883, 6.392, 21.148], [-5.765, 3.567, 21.6], [-8.668, 3.57, 21.584], [-11.552, 3.575, 21.582], [-2.88, 3.573, 21.592], [-7.219, 1.514, 22.694], [-10.129, 1.51, 22.716], [-1.449, 1.504, 22.735], [-4.308, 1.507, 22.717], [-7.214, 5.37, 23.194], [-10.119, 5.378, 23.208], [-1.446, 5.391, 23.229], [-4.312, 5.382, 23.206], [-5.76, 3.29, 24.363], [-8.673, 3.29, 24.357], [-11.565, 3.305, 24.382], [-2.87, 3.307, 24.385]]}, "structure_relaxed_in_r2scan": {"lattice_angstrom": [[0.0, 6.662, 0.0], [-11.539, 0.0, 0.0], [2.457, -0.498, 39.941]], "species": ["Ir", "Ir", "Ir", "Ir", "W", "W", "W", "W", "W", "W", "W", "W", "Ir", "Ir", "Ir", "Ir", "Ir", "Ir", "Ir", "Ir", "Si", "Si", "Si", "Si", "Si", "Si", "Si", "Si", "Si", "Ir", "Si", "Si", "Si", "Si", "Si", "Si", "Si", "Si", "Si", "Si", "Si", "Si", "Si", "Si", "Si", "Si", "Si", "Si", "Si", "Si", "Si", "Si", "Si", "Si", "Si", "Si", "Si", "Si", "Si", "Si", "Si", "Si", "Si", "Si", "Si", "Si", "Si", "Si", "Si", "Si", "Si", "Si", "Si", "Si", "Si", "Si", "Si", "Si", "Si", "Si", "Si", "Si", "Si", "Si", "Si", "Si", "Si", "Si", "Si", "Si", "Si", "Si", "Si", "Si", "Si", "Si", "Si", "Si", "Si", "Si", "Si", "Si", "Si", "Si", "Si", "Si", "Si", "Si", "Si", "Si", "Si", "Si", "Si", "Si", "Si", "Si", "Si", "Si", "Si", "Si", "Si", "Ir", "Ir", "Ir", "Ir", "Ir", "Ir", "Ir", "Ir", "W", "W", "W", "W", "W", "W", "W", "W", "Ir", "Ir", "Ir", "Ir", "Ir", "Ir", "Ir", "Ir", "W", "W", "W", "W", "W", "W", "W", "W", "Ir", "Ir", "Ir", "Ir", "Ir", "Ir", "Ir", "Ir", "W", "W", "W", "W", "W", "W", "W", "W", "Ir", "Ir", "Ir", "Ir"], "cartesian_positions_angstrom": [[-8.227, 1.016, -15.216], [-11.119, 1.017, -15.221], [-5.346, 1.032, -15.127], [-2.465, 1.029, -15.125], [-9.671, 5.586, -14.097], [-6.754, 5.614, -14.065], [-1.049, 5.613, -14.066], [-3.908, 5.694, -14.032], [-9.673, 2.808, -13.546], [-6.789, 2.874, -13.475], [-1.026, 2.867, -13.476], [-3.909, 2.885, -13.386], [-8.19, 0.665, -12.558], [-11.162, 0.666, -12.557], [-5.334, 0.791, -12.312], [-2.471, 0.788, -12.321], [-5.339, 4.705, -11.927], [-2.466, 4.7, -11.943], [-8.244, 4.622, -11.923], [-11.102, 4.617, -11.924], [-7.949, 2.358, -10.972], [-9.683, 6.37, -10.987], [-11.421, 2.362, -10.969], [-6.817, 6.26, -10.805], [-5.645, 2.676, -10.764], [-2.167, 2.678, -10.759], [-1.006, 6.233, -10.785], [-3.886, 6.3, -10.702], [-9.658, 3.822, -10.181], [-9.747, 1.377, -9.398], [-7.479, 0.065, -8.509], [-11.695, 0.056, -8.606], [-5.679, 3.252, -8.378], [-1.984, 3.232, -8.364], [-3.81, -0.049, -8.331], [-9.6, 3.592, -7.907], [-3.825, 4.41, -7.502], [-7.524, 4.56, -7.504], [-0.139, 4.561, -7.498], [-1.926, 1.088, -7.469], [-5.675, 1.111, -7.461], [-9.143, 1.351, -7.267], [-5.77, 1.11, -5.104], [-7.693, 4.442, -5.104], [-1.923, 1.11, -5.104], [-3.846, 4.442, -5.104], [-9.616, 1.11, -5.104], [0.0, 4.442, -5.104], [-3.846, 2.221, -4.318], [-5.77, 5.552, -4.318], [0.0, 2.221, -4.318], [-1.923, 5.552, -4.318], [-7.693, 2.221, -4.318], [-9.616, 5.552, -4.318], [-3.846, 2.221, -1.963], [-5.77, 5.552, -1.963], [0.0, 2.221, -1.963], [-1.923, 5.552, -1.963], [-7.693, 2.221, -1.963], [-9.616, 5.552, -1.963], [-1.923, 3.331, -1.178], [-3.846, 6.662, -1.178], [-9.616, 3.331, -1.178], [0.0, 6.662, -1.178], [-5.77, 3.331, -1.178], [-7.693, 6.662, -1.178], [-1.923, 3.331, 1.178], [-3.846, 6.662, 1.178], [-9.616, 3.331, 1.178], [0.0, 6.662, 1.178], [-5.77, 3.331, 1.178], [-7.693, 6.662, 1.178], [0.0, 4.442, 1.963], [-1.923, 1.11, 1.963], [-7.693, 4.442, 1.963], [-9.616, 1.11, 1.963], [-3.846, 4.442, 1.963], [-5.77, 1.11, 1.963], [0.0, 4.442, 4.318], [-1.923, 1.11, 4.318], [-7.693, 4.442, 4.318], [-9.616, 1.11, 4.318], [-3.846, 4.442, 4.318], [-5.77, 1.11, 4.318], [-9.616, 5.552, 5.104], [0.0, 2.221, 5.104], [-5.77, 5.552, 5.104], [-7.693, 2.221, 5.104], [-1.923, 5.552, 5.104], [-3.846, 2.221, 5.104], [-3.824, 2.224, 7.451], [-7.714, 2.225, 7.452], [-5.774, 5.585, 7.458], [-11.548, 2.214, 7.473], [-1.923, 5.572, 7.476], [-9.615, 5.557, 7.475], [-5.769, 3.333, 8.127], [-1.91, 3.352, 8.255], [-9.638, 3.337, 8.259], [-7.704, 6.676, 8.271], [-3.845, 6.675, 8.271], [-11.535, 6.656, 8.292], [-5.772, 3.294, 10.433], [-1.911, 3.324, 10.627], [-9.636, 3.317, 10.632], [-7.697, 6.658, 10.645], [-3.846, 6.66, 10.644], [-0.007, -0.001, 10.685], [-3.902, 4.389, 11.295], [-7.644, 4.386, 11.296], [-5.773, 1.139, 11.363], [-1.931, 1.126, 11.459], [-9.618, 1.117, 11.458], [-0.003, 4.464, 11.564], [-7.286, 4.241, 13.582], [-4.254, 4.239, 13.583], [-5.772, 1.183, 13.728], [-9.565, 1.292, 13.82], [-1.974, 1.292, 13.82], [-1.188, 4.43, 13.869], [-10.353, 4.432, 13.871], [-11.54, 6.559, 14.559], [-8.674, 5.89, 14.692], [-2.864, 5.888, 14.691], [-5.77, 5.789, 14.707], [-5.771, 3.055, 15.074], [-11.541, 2.772, 15.139], [-2.834, 3.076, 15.138], [-8.708, 3.078, 15.135], [-4.335, 0.944, 16.214], [-7.204, 0.947, 16.213], [-1.516, 0.92, 16.459], [-10.029, 0.92, 16.46], [-10.165, 4.817, 16.716], [-1.379, 4.816, 16.72], [-7.204, 4.812, 16.782], [-4.335, 4.813, 16.78], [-5.77, 2.768, 17.87], [-2.899, 2.773, 17.887], [-8.644, 2.772, 17.882], [-11.544, 2.749, 17.911], [-5.77, 0.005, 18.309], [-8.602, -0.034, 18.375], [-11.543, -0.04, 18.378], [-2.938, -0.03, 18.38], [-7.186, 4.552, 19.487], [-10.095, 4.54, 19.472], [-1.455, 4.541, 19.476], [-4.353, 4.552, 19.487], [-7.212, 1.788, 19.99], [-10.089, 1.779, 20.007], [-1.456, 1.783, 20.012], [-4.325, 1.786, 20.002], [-5.767, 6.37, 21.102], [-8.664, 6.369, 21.116], [-11.548, 6.376, 21.125], [-2.884, 6.368, 21.126], [-5.767, 3.578, 21.583], [-8.658, 3.578, 21.572], [-11.546, 3.585, 21.579], [-2.889, 3.58, 21.588], [-7.216, 1.504, 22.662], [-10.117, 1.515, 22.681], [-1.449, 1.505, 22.698], [-4.315, 1.508, 22.681], [-7.214, 5.369, 23.191], [-10.118, 5.372, 23.21], [-1.441, 5.375, 23.235], [-4.321, 5.375, 23.208], [-5.766, 3.265, 24.352], [-8.668, 3.27, 24.347], [-11.562, 3.278, 24.384], [-2.868, 3.28, 24.391]]}}, {"contact_face": "(001)", "contact_strains_percent": [-2.4, -4.1], "area_angstrom2": 115.3, "formula": "Ir62Si142W40", "electron_barrier_eV": 0.8, "hole_barrier_eV": 0.32, "interface_energy_J_per_m2": -0.19, "k_mesh": [4, 2, 1], "largest_force_eV_per_angstrom": 0.088, "relaxation_settled": true, "thickest_mixed_layer_angstrom": 2.5, "contact_atoms": 102, "contact_atoms_over_3.6_angstrom_from_the_semiconductors": 42, "structure_from_the_learned_potential": {"lattice_angstrom": [[-1.923, 9.993, 0.0], [-11.539, 0.0, 0.0], [4.02, 0.65, 36.734]], "species": ["W", "W", "W", "W", "W", "W", "W", "W", "W", "W", "Ir", "Ir", "Ir", "Ir", "Ir", "Ir", "Ir", "Ir", "Ir", "Ir", "Si", "Si", "Si", "Ir", "Ir", "Ir", "Ir", "Si", "Ir", "Si", "Ir", "Si", "Si", "Si", "Ir", "Ir", "Ir", "Si", "Ir", "Si", "Si", "Si", "Ir", "Si", "Si", "Si", "Si", "Si", "Si", "Ir", "Si", "Si", "Si", "Si", "Si", "Si", "Si", "Si", "Si", "Si", "Si", "Si", "Si", "Si", "Si", "Si", "Si", "Si", "Si", "Si", "Si", "Si", "Si", "Si", "Si", "Si", "Si", "Si", "Si", "Si", "Si", "Si", "Si", "Si", "Si", "Si", "Si", "Si", "Si", "Si", "Si", "Si", "Si", "Si", "Si", "Si", "Si", "Si", "Si", "Si", "Si", "Si", "Si", "Si", "Si", "Si", "Si", "Si", "Si", "Si", "Si", "Si", "Si", "Si", "Si", "Si", "Si", "Si", "Si", "Si", "Si", "Si", "Si", "Si", "Si", "Si", "Si", "Si", "Si", "Si", "Si", "Si", "Si", "Si", "Si", "Si", "Si", "Si", "Si", "Si", "Si", "Si", "Si", "Si", "Si", "Si", "Si", "Si", "Si", "Si", "Si", "Si", "Si", "Si", "Si", "Si", "Si", "Si", "Si", "Si", "Si", "Si", "Si", "Si", "Si", "Ir", "Si", "Si", "Si", "Si", "Ir", "Ir", "Si", "Si", "Si", "Ir", "Ir", "Si", "Ir", "Ir", "Ir", "Ir", "Ir", "Si", "Ir", "Ir", "Ir", "Ir", "Ir", "Ir", "Ir", "Ir", "Ir", "Ir", "W", "W", "W", "W", "W", "W", "W", "W", "W", "W", "W", "W", "W", "W", "W", "W", "W", "W", "W", "W", "Ir", "Ir", "Ir", "Ir", "Ir", "Ir", "Ir", "Ir", "Ir", "Ir", "Ir", "Ir", "Ir", "Ir", "Ir", "Ir", "Ir", "Ir", "Ir", "Ir", "W", "W", "W", "W", "W", "W", "W", "W", "W", "W"], "cartesian_positions_angstrom": [[-2.331, 3.614, -15.347], [-9.905, 6.641, -15.29], [-5.87, 9.618, -15.293], [-4.881, 4.64, -15.286], [-12.391, 7.638, -15.265], [-6.438, 0.651, -15.244], [-3.349, 8.627, -15.246], [-7.364, 5.64, -15.223], [-11.374, 2.627, -15.173], [-8.904, 1.64, -15.135], [-1.919, 1.119, -14.56], [-10.341, 9.101, -14.47], [-5.373, 7.128, -14.482], [-11.921, 5.13, -14.475], [-2.831, 6.13, -14.491], [-4.351, 2.159, -14.479], [-6.856, 3.145, -14.423], [-7.847, 8.131, -14.408], [-10.936, 0.105, -14.268], [-9.368, 4.19, -14.199], [-3.534, 4.112, -13.014], [-8.725, 6.414, -12.956], [-5.167, 0.577, -12.811], [-11.097, 7.097, -12.735], [-1.227, 3.03, -12.714], [-4.85, 9.249, -12.676], [-7.512, 1.029, -12.604], [-3.937, 7.006, -12.595], [-5.766, 4.92, -12.503], [-1.023, 0.623, -12.43], [-10.061, 2.145, -12.408], [-11.339, 9.577, -12.277], [-7.83, 3.448, -12.232], [-11.03, 4.613, -12.238], [-1.741, 5.652, -11.976], [-3.523, 1.97, -11.692], [-7.472, 8.54, -11.592], [-9.693, 7.513, -10.856], [-8.209, 5.685, -10.791], [-6.16, 6.723, -10.832], [-4.97, 3.596, -10.664], [-12.393, 7.439, -10.66], [-13.15, 9.82, -10.687], [-3.611, 8.537, -10.621], [-11.743, 2.215, -10.622], [-9.261, 9.837, -10.551], [-2.438, 3.913, -10.505], [-5.889, 9.957, -10.508], [-9.66, 3.724, -10.497], [-4.007, 6.092, -10.452], [-7.784, 6.54, -8.426], [-11.607, 6.788, -8.38], [-5.692, 3.328, -8.353], [-1.872, 3.364, -8.267], [-1.903, 9.963, -8.31], [-7.634, 0.039, -8.232], [-5.727, 9.935, -8.182], [-9.608, 3.34, -8.193], [-3.873, 6.655, -8.182], [-9.626, 7.776, -7.506], [-11.524, 4.544, -7.501], [-7.638, 4.4, -7.478], [-9.618, 1.096, -7.48], [-1.879, 1.116, -7.482], [-5.714, 1.137, -7.466], [-3.824, 4.434, -7.426], [-5.857, 7.695, -7.466], [-1.956, 7.795, -7.412], [-7.693, 4.442, -5.104], [-9.616, 7.773, -5.104], [-9.616, 1.11, -5.104], [-3.846, 4.442, -5.104], [-5.77, 7.773, -5.104], [-5.77, 1.11, -5.104], [-11.539, 4.442, -5.104], [-1.923, 7.773, -5.104], [-1.923, 1.11, -5.104], [-5.77, 5.552, -4.318], [-7.693, 8.883, -4.318], [-7.693, 2.221, -4.318], [-1.923, 5.552, -4.318], [-3.846, 8.883, -4.318], [-3.846, 2.221, -4.318], [-9.616, 5.552, -4.318], [-11.539, 8.883, -4.318], [-11.539, 2.221, -4.318], [-5.77, 5.552, -1.963], [-7.693, 8.883, -1.963], [-7.693, 2.221, -1.963], [-1.923, 5.552, -1.963], [-3.846, 8.883, -1.963], [-3.846, 2.221, -1.963], [-9.616, 5.552, -1.963], [-11.539, 8.883, -1.963], [-11.539, 2.221, -1.963], [-3.846, 6.662, -1.178], [-5.77, 9.993, -1.178], [-5.77, 3.331, -1.178], [-11.539, 6.662, -1.178], [-1.923, 9.993, -1.178], [-1.923, 3.331, -1.178], [-7.693, 6.662, -1.178], [-9.616, 9.993, -1.178], [-9.616, 3.331, -1.178], [-3.846, 6.662, 1.178], [-5.77, 9.993, 1.178], [-5.77, 3.331, 1.178], [-11.539, 6.662, 1.178], [-1.923, 9.993, 1.178], [-1.923, 3.331, 1.178], [-7.693, 6.662, 1.178], [-9.616, 9.993, 1.178], [-9.616, 3.331, 1.178], [-1.923, 7.773, 1.963], [-1.923, 1.11, 1.963], [-3.846, 4.442, 1.963], [-9.616, 7.773, 1.963], [-9.616, 1.11, 1.963], [-11.539, 4.442, 1.963], [-5.77, 7.773, 1.963], [-5.77, 1.11, 1.963], [-7.693, 4.442, 1.963], [-1.923, 7.773, 4.318], [-1.923, 1.11, 4.318], [-3.846, 4.442, 4.318], [-9.616, 7.773, 4.318], [-9.616, 1.11, 4.318], [-11.539, 4.442, 4.318], [-5.77, 7.773, 4.318], [-5.77, 1.11, 4.318], [-7.693, 4.442, 4.318], [-11.539, 8.883, 5.104], [-11.539, 2.221, 5.104], [-1.923, 5.552, 5.104], [-7.693, 8.883, 5.104], [-7.693, 2.221, 5.104], [-9.616, 5.552, 5.104], [-3.846, 8.883, 5.104], [-3.846, 2.221, 5.104], [-5.77, 5.552, 5.104], [-3.874, 8.861, 7.368], [-1.875, 5.577, 7.421], [-11.572, 8.868, 7.467], [-7.709, 8.884, 7.475], [-9.61, 5.518, 7.476], [-7.674, 2.313, 7.474], [-11.623, 2.143, 7.487], [-3.862, 2.195, 7.596], [-7.745, 0.076, 8.174], [-7.652, 6.637, 8.171], [-9.721, 3.282, 8.219], [-11.501, 6.652, 8.271], [-1.916, 3.4, 8.301], [-1.992, 9.852, 8.312], [-5.755, 9.866, 8.338], [-5.652, 5.556, 7.494], [-3.678, 6.76, 8.358], [-5.756, 3.374, 8.435], [-2.63, 8.273, 10.114], [-6.689, 6.472, 10.283], [-8.066, 0.549, 10.426], [-5.64, 8.66, 10.468], [-10.359, 3.115, 10.482], [-1.465, 4.122, 10.551], [-11.822, 6.246, 10.596], [-5.89, 4.146, 10.682], [-4.946, 2.184, 11.914], [-7.472, 3.104, 11.965], [-9.717, 4.671, 12.002], [-10.845, 9.185, 12.045], [-3.846, 8.8, 12.07], [-9.456, 1.647, 12.099], [-11.49, 0.225, 12.102], [-3.23, 6.321, 12.116], [-2.462, 1.252, 12.128], [-12.844, 7.8, 12.114], [-12.073, 2.593, 12.132], [-8.166, 8.21, 12.136], [-3.146, 3.849, 12.249], [-7.632, 5.783, 12.339], [-10.255, 6.898, 12.327], [-6.338, 9.833, 12.392], [-6.878, 0.799, 12.421], [-5.324, 4.913, 12.801], [-8.62, 3.748, 14.027], [-11.138, 4.748, 14.003], [-4.597, 6.82, 14.108], [-2.073, 5.769, 14.099], [-12.088, 9.759, 14.106], [-6.113, 2.808, 14.16], [-1.147, 0.756, 14.156], [-3.646, 1.822, 14.181], [-7.061, 7.786, 14.204], [-9.574, 8.789, 14.179], [-9.108, 6.247, 14.851], [-1.593, 3.308, 14.855], [-11.598, 7.226, 14.853], [-10.655, 2.284, 14.859], [-5.089, 9.272, 14.922], [-8.144, 1.29, 14.898], [-2.561, 8.256, 14.894], [-5.643, 0.297, 14.957], [-6.628, 5.3, 15.005], [-4.082, 4.292, 15.007], [-7.381, 3.266, 16.582], [-8.339, 8.266, 16.567], [-9.876, 4.273, 16.507], [-10.842, 9.272, 16.554], [-12.385, 5.277, 16.552], [-11.421, 0.282, 16.556], [-3.348, 6.301, 16.562], [-2.397, 1.299, 16.577], [-5.83, 7.29, 16.626], [-4.89, 2.289, 16.62], [-6.908, 0.777, 17.344], [-7.865, 5.773, 17.352], [-9.406, 1.776, 17.325], [-10.361, 6.776, 17.299], [-11.899, 2.785, 17.285], [-12.858, 7.778, 17.319], [-2.857, 3.793, 17.362], [-3.814, 8.791, 17.336], [-5.362, 4.779, 17.392], [-6.322, 9.785, 17.376], [-6.126, 2.772, 19.106], [-7.088, 7.784, 19.077], [-8.622, 3.769, 19.049], [-9.589, 8.791, 19.051], [-11.129, 4.782, 19.006], [-12.091, 9.774, 19.062], [-2.095, 5.778, 19.076], [-1.135, 0.792, 19.025], [-4.591, 6.768, 19.074], [-3.63, 1.794, 19.097], [-8.149, 1.287, 19.862], [-9.111, 6.288, 19.786], [-10.662, 2.276, 19.783], [-11.604, 7.283, 19.814], [-1.598, 3.282, 19.83], [-2.579, 8.276, 19.812], [-4.111, 4.268, 19.906], [-5.054, 9.282, 19.84], [-6.623, 5.256, 19.866], [-5.635, 0.294, 19.884]]}, "structure_relaxed_in_r2scan": {"lattice_angstrom": [[-1.923, 9.993, 0.0], [-11.539, 0.0, 0.0], [4.012, 0.659, 36.745]], "species": ["W", "W", "W", "W", "W", "W", "W", "W", "W", "W", "Ir", "Ir", "Ir", "Ir", "Ir", "Ir", "Ir", "Ir", "Ir", "Ir", "Si", "Si", "Si", "Ir", "Ir", "Ir", "Ir", "Si", "Ir", "Si", "Ir", "Si", "Si", "Si", "Ir", "Ir", "Ir", "Si", "Ir", "Si", "Si", "Si", "Ir", "Si", "Si", "Si", "Si", "Si", "Si", "Ir", "Si", "Si", "Si", "Si", "Si", "Si", "Si", "Si", "Si", "Si", "Si", "Si", "Si", "Si", "Si", "Si", "Si", "Si", "Si", "Si", "Si", "Si", "Si", "Si", "Si", "Si", "Si", "Si", "Si", "Si", "Si", "Si", "Si", "Si", "Si", "Si", "Si", "Si", "Si", "Si", "Si", "Si", "Si", "Si", "Si", "Si", "Si", "Si", "Si", "Si", "Si", "Si", "Si", "Si", "Si", "Si", "Si", "Si", "Si", "Si", "Si", "Si", "Si", "Si", "Si", "Si", "Si", "Si", "Si", "Si", "Si", "Si", "Si", "Si", "Si", "Si", "Si", "Si", "Si", "Si", "Si", "Si", "Si", "Si", "Si", "Si", "Si", "Si", "Si", "Si", "Si", "Si", "Si", "Si", "Si", "Si", "Si", "Si", "Si", "Si", "Si", "Si", "Si", "Si", "Si", "Si", "Si", "Si", "Si", "Si", "Si", "Si", "Si", "Si", "Si", "Ir", "Si", "Si", "Si", "Si", "Ir", "Ir", "Si", "Si", "Si", "Ir", "Ir", "Si", "Ir", "Ir", "Ir", "Ir", "Ir", "Si", "Ir", "Ir", "Ir", "Ir", "Ir", "Ir", "Ir", "Ir", "Ir", "Ir", "W", "W", "W", "W", "W", "W", "W", "W", "W", "W", "W", "W", "W", "W", "W", "W", "W", "W", "W", "W", "Ir", "Ir", "Ir", "Ir", "Ir", "Ir", "Ir", "Ir", "Ir", "Ir", "Ir", "Ir", "Ir", "Ir", "Ir", "Ir", "Ir", "Ir", "Ir", "Ir", "W", "W", "W", "W", "W", "W", "W", "W", "W", "W"], "cartesian_positions_angstrom": [[-2.316, 3.625, -15.335], [-9.916, 6.634, -15.296], [-5.854, 9.629, -15.292], [-4.891, 4.655, -15.272], [-12.396, 7.657, -15.272], [-6.425, 0.649, -15.254], [-3.345, 8.636, -15.24], [-7.361, 5.627, -15.228], [-11.364, 2.65, -15.159], [-8.893, 1.633, -15.162], [-1.904, 1.134, -14.544], [-10.349, 9.096, -14.493], [-5.368, 7.144, -14.442], [-11.916, 5.14, -14.456], [-2.821, 6.124, -14.49], [-4.338, 2.172, -14.508], [-6.861, 3.136, -14.424], [-7.84, 8.144, -14.458], [-10.932, 0.105, -14.284], [-9.356, 4.192, -14.201], [-3.61, 4.139, -12.985], [-8.729, 6.49, -12.971], [-5.164, 0.621, -12.826], [-11.13, 7.094, -12.73], [-1.227, 3.036, -12.66], [-4.836, 9.304, -12.64], [-7.518, 0.96, -12.613], [-3.89, 7.052, -12.595], [-5.881, 4.934, -12.486], [-0.971, 0.64, -12.433], [-10.053, 2.12, -12.427], [-11.368, 9.525, -12.293], [-7.823, 3.349, -12.223], [-10.976, 4.596, -12.227], [-1.744, 5.66, -11.966], [-3.571, 2.027, -11.691], [-7.473, 8.563, -11.631], [-9.747, 7.562, -10.857], [-8.321, 5.718, -10.776], [-6.241, 6.719, -10.8], [-5.029, 3.632, -10.652], [-12.397, 7.428, -10.638], [-13.126, 9.835, -10.658], [-3.602, 8.554, -10.636], [-11.701, 2.253, -10.6], [-9.213, 9.829, -10.541], [-2.517, 3.963, -10.5], [-5.922, 10.006, -10.527], [-9.581, 3.678, -10.464], [-4.079, 6.103, -10.468], [-7.806, 6.532, -8.413], [-11.602, 6.782, -8.373], [-5.708, 3.321, -8.355], [-1.875, 3.361, -8.286], [-1.925, 9.95, -8.284], [-7.621, 0.03, -8.229], [-5.708, 9.91, -8.197], [-9.608, 3.31, -8.163], [-3.883, 6.618, -8.185], [-9.626, 7.774, -7.494], [-11.525, 4.529, -7.506], [-7.644, 4.391, -7.468], [-9.612, 1.074, -7.483], [-1.883, 1.12, -7.48], [-5.703, 1.129, -7.473], [-3.833, 4.406, -7.418], [-5.855, 7.67, -7.466], [-1.976, 7.773, -7.42], [-7.693, 4.442, -5.104], [-9.616, 7.773, -5.104], [-9.616, 1.11, -5.104], [-3.846, 4.442, -5.104], [-5.77, 7.773, -5.104], [-5.77, 1.11, -5.104], [-11.539, 4.442, -5.104], [-1.923, 7.773, -5.104], [-1.923, 1.11, -5.104], [-5.77, 5.552, -4.318], [-7.693, 8.883, -4.318], [-7.693, 2.221, -4.318], [-1.923, 5.552, -4.318], [-3.846, 8.883, -4.318], [-3.846, 2.221, -4.318], [-9.616, 5.552, -4.318], [-11.539, 8.883, -4.318], [-11.539, 2.221, -4.318], [-5.77, 5.552, -1.963], [-7.693, 8.883, -1.963], [-7.693, 2.221, -1.963], [-1.923, 5.552, -1.963], [-3.846, 8.883, -1.963], [-3.846, 2.221, -1.963], [-9.616, 5.552, -1.963], [-11.539, 8.883, -1.963], [-11.539, 2.221, -1.963], [-3.846, 6.662, -1.178], [-5.77, 9.993, -1.178], [-5.77, 3.331, -1.178], [-11.539, 6.662, -1.178], [-1.923, 9.993, -1.178], [-1.923, 3.331, -1.178], [-7.693, 6.662, -1.178], [-9.616, 9.993, -1.178], [-9.616, 3.331, -1.178], [-3.846, 6.662, 1.178], [-5.77, 9.993, 1.178], [-5.77, 3.331, 1.178], [-11.539, 6.662, 1.178], [-1.923, 9.993, 1.178], [-1.923, 3.331, 1.178], [-7.693, 6.662, 1.178], [-9.616, 9.993, 1.178], [-9.616, 3.331, 1.178], [-1.923, 7.773, 1.963], [-1.923, 1.11, 1.963], [-3.846, 4.442, 1.963], [-9.616, 7.773, 1.963], [-9.616, 1.11, 1.963], [-11.539, 4.442, 1.963], [-5.77, 7.773, 1.963], [-5.77, 1.11, 1.963], [-7.693, 4.442, 1.963], [-1.923, 7.773, 4.318], [-1.923, 1.11, 4.318], [-3.846, 4.442, 4.318], [-9.616, 7.773, 4.318], [-9.616, 1.11, 4.318], [-11.539, 4.442, 4.318], [-5.77, 7.773, 4.318], [-5.77, 1.11, 4.318], [-7.693, 4.442, 4.318], [-11.539, 8.883, 5.104], [-11.539, 2.221, 5.104], [-1.923, 5.552, 5.104], [-7.693, 8.883, 5.104], [-7.693, 2.221, 5.104], [-9.616, 5.552, 5.104], [-3.846, 8.883, 5.104], [-3.846, 2.221, 5.104], [-5.77, 5.552, 5.104], [-3.875, 8.87, 7.359], [-1.864, 5.569, 7.419], [-11.579, 8.867, 7.463], [-7.685, 8.869, 7.467], [-9.616, 5.514, 7.477], [-7.675, 2.291, 7.473], [-11.613, 2.142, 7.493], [-3.861, 2.191, 7.606], [-7.724, 0.043, 8.153], [-7.662, 6.624, 8.17], [-9.705, 3.275, 8.213], [-11.5, 6.662, 8.277], [-1.91, 3.391, 8.306], [-2.0, 9.848, 8.311], [-5.745, 9.859, 8.362], [-5.651, 5.554, 7.49], [-3.677, 6.765, 8.308], [-5.765, 3.369, 8.403], [-2.623, 8.245, 10.115], [-6.692, 6.437, 10.265], [-7.981, 0.494, 10.415], [-5.623, 8.62, 10.46], [-10.276, 3.077, 10.477], [-1.447, 4.11, 10.538], [-11.852, 6.258, 10.588], [-5.977, 4.075, 10.683], [-4.843, 2.177, 11.85], [-7.571, 3.124, 11.993], [-9.776, 4.687, 11.995], [-10.886, 9.164, 12.043], [-3.844, 8.811, 12.081], [-9.432, 1.55, 12.062], [-11.49, 0.206, 12.074], [-3.249, 6.321, 12.155], [-2.455, 1.274, 12.096], [-12.856, 7.792, 12.138], [-12.008, 2.596, 12.106], [-8.15, 8.183, 12.104], [-3.088, 3.832, 12.264], [-7.634, 5.764, 12.322], [-10.257, 6.915, 12.29], [-6.345, 9.819, 12.368], [-6.827, 0.877, 12.377], [-5.292, 4.883, 12.755], [-8.632, 3.763, 14.035], [-11.147, 4.768, 14.03], [-4.616, 6.803, 14.115], [-2.076, 5.769, 14.123], [-12.092, 9.772, 14.117], [-6.113, 2.829, 14.181], [-1.143, 0.778, 14.135], [-3.644, 1.826, 14.168], [-7.062, 7.78, 14.203], [-9.567, 8.82, 14.127], [-9.114, 6.274, 14.862], [-1.586, 3.298, 14.874], [-11.605, 7.256, 14.86], [-10.642, 2.297, 14.881], [-5.081, 9.297, 14.906], [-8.141, 1.297, 14.888], [-2.566, 8.265, 14.877], [-5.641, 0.292, 14.95], [-6.636, 5.3, 14.981], [-4.084, 4.29, 14.992], [-7.39, 3.289, 16.591], [-8.339, 8.285, 16.572], [-9.892, 4.291, 16.525], [-10.831, 9.288, 16.555], [-12.386, 5.298, 16.581], [-11.429, 0.287, 16.56], [-3.341, 6.31, 16.552], [-2.393, 1.307, 16.576], [-5.84, 7.292, 16.636], [-4.893, 2.301, 16.621], [-6.905, 0.8, 17.354], [-7.872, 5.79, 17.357], [-9.411, 1.781, 17.335], [-10.364, 6.79, 17.313], [-11.902, 2.794, 17.311], [-12.861, 7.793, 17.328], [-2.86, 3.801, 17.367], [-3.821, 8.793, 17.347], [-5.364, 4.789, 17.384], [-6.328, 9.793, 17.373], [-6.132, 2.787, 19.113], [-7.097, 7.793, 19.078], [-8.63, 3.78, 19.055], [-9.603, 8.795, 19.057], [-11.139, 4.798, 19.03], [-12.095, 9.785, 19.069], [-2.099, 5.798, 19.078], [-1.138, 0.803, 19.032], [-4.599, 6.788, 19.085], [-3.634, 1.808, 19.093], [-8.159, 1.299, 19.874], [-9.113, 6.296, 19.784], [-10.663, 2.294, 19.788], [-11.614, 7.297, 19.85], [-1.606, 3.294, 19.832], [-2.584, 8.291, 19.814], [-4.109, 4.283, 19.891], [-5.061, 9.304, 19.831], [-6.626, 5.265, 19.873], [-5.64, 0.298, 19.865]]}}], "notes_on_the_results": {"notes": ["in 2 of its 3 cells the two crystals have mixed, so the interface isn't abrupt: the barrier there is that of the mixed layer found, and not of the contact's own crystal and face, and the interface energy includes the heat of that reaction, as far as this thin cell and short search let it go", "the search could add or remove atoms at the chemical potentials given, as if from a reservoir, and the interface energy includes what that gained; had the two crystals been their only source, with pure elements left over, the same cells would give 0.35 J/m², or less if those elements reacted in turn"]}, "run_times": ["structure search with the learned potential PET-MAD, 8 runs (133 to 244 atoms): 869 to 2,702 s each on 16 vCPUs (AMD EPYC).", "r²SCAN relaxation in our DFT code, 3 runs (170 to 244 atoms): 189 to 502 s each on 16 vCPUs (AMD EPYC).", "r²SCAN single point in our DFT code (170 atoms): 849 s on 16 vCPUs (AMD EPYC).", "r²SCAN single point in our DFT code (173 atoms): 150 s on 16 vCPUs (AMD EPYC).", "r²SCAN single point in our DFT code (244 atoms): 122 s on 60 vCPUs (AMD EPYC)."]}